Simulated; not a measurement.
{"formula": "SrAu4Ga", "space_group": "Cmcm", "property": "Mössbauer parameters", "of": {"nucleus": "197Au"}, "method": {"name": "r²SCAN", "program": "dft", "known_error": "Those of linear gold(I) were 11 to 38% too small, and those of square-planar gold(III) up to 1.9 mm/s off, most of all where the measured one is near zero."}, "notes": ["Spin–orbit coupling is left out, which can move the gradients at and beside Au. In our tests it moved some heavy elements' by next to nothing, and Bi's in Bi₂Se₃ by over half.", "Where the asymmetry is near 1, the signs and Vzz's axis say little.", "The line was fitted to shifts from −1.47 to +2.45 mm/s, so one outside that range may be further off."], "values": {"sites": {"Au1": {"isomer_shift_mm_per_s": null, "quadrupole_splitting_mm_per_s": -1.86, "Vzz_1e21_V_per_m2": -15.6, "asymmetry": 0.91, "Vzz_axis": "at 22° to its shortest bond (to Au)"}, "Au2": {"isomer_shift_mm_per_s": null, "quadrupole_splitting_mm_per_s": -0.71, "Vzz_1e21_V_per_m2": -6.5, "asymmetry": 0.42, "Vzz_axis": "along a"}, "Au3": {"isomer_shift_mm_per_s": null, "quadrupole_splitting_mm_per_s": -1.36, "Vzz_1e21_V_per_m2": -11.7, "asymmetry": 0.8, "Vzz_axis": "at 19° to its shortest bond (to Ga)"}}}, "structure": {"cell": {"a": 4.356, "b": 16.563, "c": 6.873}, "sites": [["Sr", "4c", 0, 0.3892, 0.25], ["Au", "4a", 0, 0, 0], ["Au", "4c", 0, 0.5765, 0.25], ["Au", "8f", 0, 0.1728, 0.0493], ["Ga", "4c", 0, 0.7361, 0.25]], "relaxed_in": "r²SCAN", "starting_structure": "a calculated one from the Alexandria database"}, "ground_state": {"method": "r²SCAN", "program": "dft", "energy_above_hull_meV_per_atom": 93, "magnetic_order": "none"}, "notes_on_the_results": {"notes": ["The parameters are for atoms at rest. Velocities are for the γ ray of 77.3 keV. The splitting has the sign of eQVzz, for the ground level's tabulated quadrupole moment Q of +547 mb (Stone, IAEA, INDC(NDS)-0833, 2021). A site's number counts its element's sites in the structure's order.", "At Au1 the isomer shift comes out as +2.80 mm/s.", "At Au2 the isomer shift comes out as +1.78 mm/s.", "At Au3 the isomer shift comes out as +3.62 mm/s.", "By Löwdin's projections in the DFT code, Au1's d orbitals hold 9.74 electrons, and dxy + dx²−y² − (dxz + dyz)/2 − dz² is +0.01, with z along the axis of Vzz; Au2's d orbitals hold 9.73 electrons, and dxy + dx²−y² − (dxz + dyz)/2 − dz² is −0.02, with z along the axis of Vzz; Au3's d orbitals hold 9.66 electrons, and dxy + dx²−y² − (dxz + dyz)/2 − dz² is +0.04, with z along the axis of Vzz. These counts move charge from anions to cations, so they compare only between sites with like neighbours, and to about 0.03 electron. A positive imbalance makes Vzz more positive, but uneven p orbitals, which aren't counted, often outweigh it.", "The isomer shift is against a source in Pt, from the density at the nucleus by a straight line that is fitted to the measured shifts of 12 sites. It misses those by nearly a fifth of their range, so the shift isn't given as a value."]}, "run_times": {"this_property": ["r²SCAN single point with electric field gradients (12 atoms, 756 k-points): 2.6 min on 4 vCPUs (Intel Xeon).", "r²SCAN single point with electric field gradients on a coarser k-mesh as a check (12 atoms, 360 k-points): 54 s on 4 vCPUs (Intel Xeon).", "r²SCAN single point (12 atoms, 360 k-points): 24 s on 16 vCPUs (Intel Xeon).", "Together these used 20 vCPU-minutes."]}}